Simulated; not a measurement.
{"formula": "W0.65Pt0.35Se2", "space_group": "P6_3/mmc", "property": "random alloy", "of": {"alloy": "W1-xPtxSe2", "x": 0.35}, "method": {"name": "r²SCAN+rVV10 on a special quasirandom cell of 60 atoms, at 0 K and without the entropy of mixing", "program": "The DFT code, and icet 4.0 for the arrangement", "known_error": "We have no test on such alloys, and in our tests on eight alloys of two metals, the mixing energy missed the measured or fitted one by 17 meV per atom on average, and by 48 in Cu–Au."}, "notes": ["The distances are means over each shared site's 6 nearest atoms in the structure that is given, and leave out any bond that the cell has formed since.", "The formation energy is relative to fcc Pt, bcc W and trigonal Se.", "Our list of phases has no other structure of this formula, so none was compared."], "caution": "Some of these results are doubtful; see the notes after them.", "structure": {"cell": {"a": 3.427, "c": 13.084}, "sites": [[{"W": 0.65, "Pt": 0.35}, "2c", "1/3", "2/3", 0.25], ["Se", "4f", "1/3", "2/3", 0.6278]], "relaxed_in": "r²SCAN+rVV10", "starting_structure": "one between the relaxed WSe2 and PtSe2, both begun in the structure of WSe2, which is a measured one from the Crystallography Open Database"}, "values": {"mixing_energy_meV_per_atom": 13.5, "interaction_parameter_eV_per_shared_site": 0.178, "formation_energy_eV_per_atom": -0.38, "density_g_per_cm3": 8.64, "volume_Å3_per_atom": 22.14, "volume_above_vegards_law_percent": 6.3, "mean_lengths_of_the_given_structures_bonds_Å": {"W–Se": 2.55, "Pt–Se": 2.68}}, "ground_state": {"method": "r²SCAN+rVV10", "program": "dft", "energy_above_hull_meV_per_atom": 174}, "notes_on_the_results": {"notes": ["The cell didn't keep the structure that is given, since its atoms moved up to 1.4 Å from their sites, so its values are those of a distorted form.", "The cell has no gap in r²SCAN+rVV10, so HSE06 wasn't run.", "PtSe2 keeps this space group, but differs much from WSe2 in its atoms' places or its cell's shape, and the mixing energy and Vegard's law are taken from that form.", "By a learned potential, WSe2 would distort in this structure and gain 1 meV per atom. Its energy and volume leave that out, while the alloy's cell was free to distort, so the mixing energy may be too low, and the departure from Vegard's law may be the distortion's.", "By a learned potential, PtSe2 would distort in this structure and gain 206 meV per atom. Its energy and volume leave that out, while the alloy's cell was free to distort, so the mixing energy may be too low, and the departure from Vegard's law may be the distortion's.", "Among measured and predicted phases the hull is of WSe2 (P6_3/mmc) and PtSe2 (P-3m1), and lies 160 meV per atom below those end members.", "The mixing energy takes the end members on the cell's own k-points, and would be 13.3 meV per atom with them on their usual meshes. In our tests on small cells of metals, the k-points left errors of up to 4 meV per atom in the mixing energy.", "Neither end member was found to have moments, and the cell was calculated without spin. Another cell, which was started with parallel spins on Pt, gave a mixing energy of 13.5 meV per atom, at x = 0.35.", "The structure is the supercell's average, in WSe2's symmetry, and the atoms lie up to 1.44 Å from its sites. A learned potential took the relaxation's first steps, and DFT finished it."]}, "run_times": {"this_property": ["r²SCAN+rVV10 single point, 9 runs (6 atoms): from 5 s (72 k-points) to 16 s (400 k-points, spin-polarised, light settings) on 4 vCPUs, summing to 88 s.", "r²SCAN+rVV10 single point, 7 runs: from 8 s (12 atoms, 200 k-points, spin-polarised, light settings) to 3.3 min (60 atoms, 72 k-points) on 16 vCPUs (AMD EPYC), summing to 7.6 min.", "r²SCAN+rVV10 relaxation, 5 runs (6 atoms): from 3 s (98 k-points, 2 steps) to 14 s (363 k-points, 4 steps) on 4 vCPUs, summing to 44 s.", "r²SCAN+rVV10 relaxation, 5 runs: from 7 s (6 atoms, 484 k-points, 8 steps) to 13 min (60 atoms, 30 k-points, spin-polarised, 6 steps) on 16 vCPUs (AMD EPYC), summing to 28 min.", "r²SCAN+rVV10 single point with band energies, 3 runs (6 atoms): from 7 s (98 k-points, bands at 70 k-points) to 16 s (484 k-points, bands at 148 k-points) on 4 vCPUs, summing to 34 s.", "r²SCAN+rVV10 single point with band energies, 3 runs (60 atoms, 48 k-points): from 3.3 min (bands at 15 k-points) to 8.2 min (bands at 115 k-points) on 16 vCPUs (AMD EPYC), summing to 15 min.", "r²SCAN+rVV10+SOC single point with band energies (6 atoms, 72 k-points, bands at 9 k-points): 26 s on 4 vCPUs (Intel Xeon).", "The learned potential PET-MAD, first guess at the structure, which DFT may not use (6 atoms): 10 s on 4 vCPUs (AMD EPYC).", "The learned potential PET-OMat, relaxations of the shaken end members, with the choice of their supercell (60 atoms): 2.1 min on 4 vCPUs (AMD EPYC).", "icet and the learned potential PET-OMat, search for a special quasirandom structure, and its relaxation to start DFT from (60 atoms): 87 s on 4 vCPUs (AMD EPYC).", "r²SCAN+rVV10 relaxation, unconverged, 4 runs (60 atoms, 30 k-points, 6 steps): from 5.0 min to 22 min (spin-polarised) on 16 vCPUs (AMD EPYC), summing to 48 min.", "Together these used 27 vCPU-hours.", "Of these, the runs added for a random alloy's supercell (methods run: r²SCAN+rVV10, a learned potential) used 27 vCPU-hours.", "A calculation may also rest on runs that weren't added for it.", "Its runs, timed or not, include those on its pure end members."]}}